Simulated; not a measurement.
{"formula": "Sr2ScTaO6", "space_group": "P2_1/c", "property": "point defect", "of": {"defect": "Zr on Sc's site"}, "method": {"name": "HSE06 supercell at one k-point, with the atoms held where r²SCAN left them after a search in PBEsol, and corrected for its size", "program": "VASP 6.6.1, with our DFT code for the band gap and the permittivities, and pydefect 0.10.1 for the correction"}, "notes": ["Charges from +1 to −1 were calculated, in a supercell of 80 atoms whose images lie 11.4 Å apart. There, at one mean-value k-point, away from Γ, VASP relaxed nine defect structures with PBEsol, and then, with r²SCAN, the best at each charge that the defect held. A relaxation stops, often at its first step in the second functional, once it is predicted to gain under 4 meV more in the first or 8 meV in the second, and that gain is counted. One that runs out of steps may have up to 50 meV left. The size correction (after Kumagai and Oba) uses a static permittivity of 30 to 36 by axis.", "Only the nearest neighbours are listed, so longer bonds may be left out.", "In such a compound of Ta, HSE06's gap may be too wide as well as too narrow, and the levels' depths err with it.", "The remaining notes are on the crystal's structure and ground state.", "In a wide-gap oxide of Ti, V, Nb, Ta, Mo or W, the gap in r²SCAN is typically 0 to 15% below the measured edge of absorption, by our tests."], "caution": "Some of these results are doubtful; see the notes after them.", "structure": {"cell": {"a": 5.703, "b": 5.704, "c": 9.862, "beta": 125.28}, "sites": [["Sr", "4e", 0.2539, 0.0201, 0.7499], ["Sc", "2a", 0, 0, 0], ["Ta", "2d", 0.5, 0, 0.5], ["O", "4e", 0.197, 0.0098, 0.2569], ["O", "4e", 0.2619, 0.7173, 0.0309], ["O", "4e", 0.3153, 0.2299, 0.0316]], "relaxed_in": "r²SCAN", "starting_structure": "a calculated one from the Materials Project"}, "values": {"host_band_gap_eV": 5.09, "stable_charges": [1, 0], "further_charges_may_be_stable": true, "transition_levels": [{"charges": "+1/0", "above_valence_band_eV": null, "below_conduction_band_eV": null}]}, "ground_state": {"method": "r²SCAN", "program": "our DFT code", "energy_above_hull_meV_per_atom": 0, "magnetic_order": "none"}, "notes_on_the_results": {"notes": ["VASP then ran HSE06 on two of the defect's structures and on the perfect cell, with the atoms held. Those are the states that were stable in r²SCAN or might become so, with any other spin that lay lowest in PBEsol but that neither of the two could hold, and the hybrid hasn't tested any other charge. The valence-band top is the perfect cell's highest level, moved by r²SCAN's step from its k-point to the true top, and the gap of 5.1 eV is HSE06's by our DFT code. These values leave out spin–orbit coupling, which narrows the ground state's gap by 0.06 eV.", "As the Fermi level rises through the gap, the defect's charge goes from +1 to 0. (+1/0) isn't settled: at a charge of 0, the search for a trapped electron found only one that has at most a quarter of its orbital on any one atom, and whose depth this method can't give. It isn't known whether the defect can turn negative.", "Counting from the valence-band top, the study from r²SCAN's energies, in the same gap, has (+1/0) not settled.", "At a charge of +1, it has 6 O at 2.09 Å, where Sc had 6 O at 2.10 Å.", "Where Zr has a partly filled d or f shell, its levels are less sure, since its structures and spins come from semilocal functionals, and a hybrid too can misplace such a shell. At a charge of −1 the extra electrons spread widely from each of the search's usual starting structures that settled in PBEsol, whose conduction band lies too low. So three distorted starting structures were relaxed again at a k-point where that band lies 0.21 eV higher. None gave a settled structure with those electrons localised in the gap. A DX centre isn't ruled out.", "These further numbers aren't settled. By HSE06's own states, at +1 and 0, (+1/0) lies 0.03 eV inside the conduction band. The energy of an electron in a wide orbital depends on the cell. At its one k-point, the perfect crystal's lowest empty level lies 0.30 eV above the conduction-band bottom, and the electron gains up to 0.12 eV by exchange with itself."], "on_the_method": {"known_error": "Twenty donors' levels were 0.13 eV from measured ones on average, but the eight deeper than 0.1 eV were 0.3 off and the worst 1.2."}}, "run_times": {"this_property": ["Our DFT code, r²SCAN single point (20 atoms, 36 k-points): 6 s on 4 vCPUs (Intel Xeon 6975P-C).", "Our DFT code, HSE06 single point with band energies (20 atoms, 24 k-points, bands at 3 k-points): 56 s on 16 vCPUs (AMD EPYC).", "Our DFT code, r²SCAN single point with band energies (20 atoms, 80 k-points, bands at 4 k-points): 27 s on 4 vCPUs (Intel Xeon).", "Our DFT code, r²SCAN DFPT Γ-point phonons, permittivity and Born charges with their ground state (20 atoms, 36 k-points, further k-points of its own for the field's response): 39 s on 16 vCPUs (AMD EPYC).", "pydefect, finite-size charge corrections, 15 runs: 2 to 3 s each on 4 vCPUs (Intel Xeon), summing to 33 s.", "Its runs, timed or not, include those on the perfect crystal, and the semilocal search for the defect's structures."]}}